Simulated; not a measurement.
{"formula": "Cu4Zn3Al2", "space_group": "P-3m1", "property": "optical response and colour of a metal", "method": {"name": "r²SCAN", "program": "dft", "known_error": "In our tests on 21 metals, its reflectance near 633 nm missed the measured one by 4 percentage points in the median, but by 19 to 28 in copper, TiN and AuAl₂, and in an earlier test by 38 in VN."}, "notes": ["The spectrum is that of independent particles, without local fields or spin–orbit coupling. The free electrons' damping isn't calculated, but taken as 0.1 eV. The transitions between bands are smeared by 0.1 eV, and their lifetimes, which would smooth peaks and dips, are left out.", "A reflectance is a flat surface's at normal incidence, and the colour is that of its mirror reflection in daylight. They and ε are means over polarisations. The film is free-standing and has that mean ε, and the sunlight is AM1.5G. The sphere is far smaller than the wavelength, and a value for a range is a mean over photon energy.", "r²SCAN puts the filled d bands of Cu too high, so any transitions from them begin too low, in a true metal by some tenths of an eV.", "The lowest plasmon is taken as the first energy at which ε₁ rises through zero with an ε₂ under 2, or under 5 if that zero is sharp. The strongest peak of energy loss can lie far higher. Over 8 eV ε₁ often grazes zero, so the plasmon can be many eV wide, and another zero could have counted. Its energy hasn't been tested against measurement."], "structure": {"cell": {"a": 4.149, "c": 7.718}, "sites": [["Cu", "2c", 0, 0, 0.3331], ["Cu", "2d", "1/3", "2/3", 0.1109], ["Zn", "1a", 0, 0, 0], ["Zn", "2d", "1/3", "2/3", 0.4352], ["Al", "2d", "1/3", "2/3", 0.7827]], "relaxed_in": "r²SCAN", "starting_structure": "a calculated one from the Alexandria database"}, "values": {"unscreened_plasma_energy_of_free_electrons_eV": 8.06, "least_unscreened_plasma_energy_over_polarisations_eV": 7.55, "polarisation_of_plasmon_and_onset": "none, as they are those of the mean ε", "lowest_plasmon_eV": 15.1, "interband_onset_eV": null, "reflectance_percent": {"450 nm": 67, "550 nm": 64, "633 nm": 61, "650 nm": 60}, "permittivity_at_633_nm": {"ε1": 1.7, "ε2": 33}, "interband_ε2": {"0.5 eV": 9.4, "0.75 eV": 6.1, "1 eV": 5.5, "1.25 eV": 4.8, "1.5 eV": 9.6, "2 eV": 32, "3 eV": 18, "5 eV": 5.3}, "colour_CIELAB": {"L*": 84, "a*": -1, "b*": -3, "C*": 3}, "sunlight_absorbed_by_an_opaque_piece_percent": 31, "daylight_through_a_10_nm_film_percent": 13, "width_of_hyperbolic_range_eV": 0.0, "absorption_of_a_small_sphere_in_water_um2_per_um3": {"400 to 700 nm": 9.6, "700 to 1350 nm": 6.1}, "mean_interband_ε2_from_800_to_2500_nm": 6.3}, "ground_state": {"method": "r²SCAN", "program": "dft", "energy_above_hull_meV_per_atom": 36, "magnetic_order": "none"}, "notes_on_the_results": {"notes": ["The free electrons' plasma energy is 8.06 eV (8.3 across c and 7.6 along c). The mean ε₁ first rises through zero at 1.46 eV, but with an ε₂ of 9.7 that is too damped to count as a plasmon. The lowest zero that is sharp, or has little loss, is the plasmon at 15.10 eV.", "Up to 8 eV, the mean ε₂ of the transitions between bands has a local peak of 32 at 2.0 eV. It is already over 1 at 0.3 eV, the lowest energy that is looked at, so no onset is given. A clear window, in which it stays under 1 just above the plasmon, is looked for only where the plasmon lies under 5 eV.", "Between 0.5 and 5 eV, a small sphere of it in water absorbs with its most prominent peak at 1.43 eV, where its cross-section for each volume is 19 μm² per μm³ and ε is −4.2 + 6.7i for the polarisation that absorbs most. By 5 eV that cross-section has risen further, to 99. The sphere's plasmon needs ε₁ near −3.5 and a small ε₂."]}, "run_times": {"this_property": ["r²SCAN single point with independent-particle optics (9 atoms, 576 k-points, 97 bands, k·p interpolation between the k-points): 76 s on 4 vCPUs (AMD EPYC)."]}}